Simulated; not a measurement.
{"formula": "Te2Se", "space_group": "R3m", "property": "lattice thermal conductivity", "of": {"temperature_K": 600}, "method": {"name": "the phonons' Boltzmann equation with three-phonon, four-phonon and isotope scattering, and wave-like tunnelling between branches, on forces from r²SCAN+rVV10", "program": "The DFT code, phono3py 4.13 and FourPhonon 1.3, with our own scripts for the force constants", "known_error": "In our tests near 300 K, some in PBEsol, crystals that were too anharmonic for this method or had imaginary modes came out at 0.3 to 4 times the measured value."}, "notes": ["Te and Se are ordered here on sites with like surroundings, over which a real sample may mix them at random. The conductivity is the ordered model's. Scattering by disorder is left out, so the disordered alloy's may be several times lower, above all where it mixes unlike masses.", "An element's sites are numbered in the order in which the structure lists them.", "Wavevectors q are in the reciprocal axes of the conventional cell.", "The values leave out spin–orbit coupling.", "The remaining notes are on the crystal's structure and ground state.", "Without spin–orbit coupling, a narrow gap in r²SCAN+rVV10 of a compound of Sb, Te, Hg or Tl can be too wide as well as too narrow.", "With spin–orbit coupling a gap in r²SCAN+rVV10 is usually too narrow, so it needn't be nearer the real one than the gap without."], "caution": "Some of these results are doubtful; see the notes after them.", "structure": {"cell": {"a": 4.064, "c": 19.471}, "sites": [["Te", "3a", 0, 0, 0], ["Te", "3a", 0, 0, 0.237], ["Se", "3a", 0, 0, 0.4878]], "relaxed_in": "r²SCAN+rVV10", "starting_structure": "a calculated one from the Open Quantum Materials Database"}, "values": {"conductivity_W_per_m_K": null}, "ground_state": {"method": "r²SCAN+rVV10", "program": "dft", "energy_above_hull_meV_per_atom": 61, "magnetic_order": "none"}, "notes_on_the_results": {"notes": ["The conductivity isn't settled, since at 600 K the calculated widths of its phonons are on average 18.6% of their frequencies, counting none as over 100%, and we trust this perturbation theory only up to 8%. The fitted force constants give no imaginary phonon.", "Much of the heat would pass by tunnelling between modes, which this method overestimates in a crystal of weakly bound layers, chains or molecules. The solution itself came to 1.08 W/(m K), as a mean over directions. That and the figures below may be far off, and count as no values. In our tests, crystals that were too anharmonic mostly came out at 0.4 to 0.9 times their measured conductivities, but CuI at 4 times. The force constants were fitted to the forces in 128 randomly displaced supercells, with Born charges found by perturbation theory with r²SCAN.", "By direction, the solution came to 1.36 W/(m K) in the plane of a and b, and 0.52 along c. The lowest isn't settled, since much of it is tunnelling between modes, which this method overestimates across weakly bound layers or chains.", "The heat capacity is 1.33 MJ/(m³ K). In displacements as large as classical thermal motion's, the cubic forces are 27% of the harmonic ones. The strongest bonds set that figure, which says little of a loosely held atom. Over all the modes, most of which carry little heat, the phonons' widths are on average 18.6% of their frequencies. Four-phonon collisions make 18% of the scattering of those that carry the heat.", "Half of the heat is carried by phonons below 30 cm⁻¹, and nine tenths below 96, in a spectrum that reaches 204. Half is carried by free paths of over 12 nm, in modes that hold 2.0% of the heat capacity. Half is carried by phonons that are faster than 1.7 km/s, and half by those that live longer than 6.4 ps. These medians follow whichever modes still carry the heat, so more scattering can raise them.", "By frequency, in steps of 20 cm⁻¹ from zero, the shares of the heat are 30, 37, 17, 4, 3, 2 and 3%, with 4% above 140. By branch, counted from the lowest at each wavevector, the first 6 carry 31, 27, 28, 2, 4 and 0%, and the other 3 together 7%.", "These are the 8 modes with the largest shares of the heat on this mesh of 5,415 wavevectors, each with its number of equivalent wavevectors, its frequency, speed and lifetime, and their joint share: branch 3 at q = (1/19, 0, 0), ×6, 17 cm⁻¹, 3.2 km/s, 20 ps, 2.5%; branch 2 at q = (1/19, 0, 0), ×6, 9 cm⁻¹, 1.8 km/s, 59 ps, 2.4%; branch 3 at q = (0, 1/19, 1/5), ×6, 18 cm⁻¹, 3.1 km/s, 20 ps, 1.8%; branch 3 at q = (1/19, 0, 1/5), ×6, 17 cm⁻¹, 3.0 km/s, 20 ps, 1.7%; branch 2 at q = (0, 1/19, 1/5), ×6, 9 cm⁻¹, 1.7 km/s, 53 ps, 1.5%; branch 3 at q = (0, 0, 1/5), ×2, 8 cm⁻¹, 2.4 km/s, 90 ps, 1.4%; branch 2 at q = (1/19, 0, 1/5), ×6, 11 cm⁻¹, 1.8 km/s, 44 ps, 1.3%; branch 1 at q = (0, 1/19, 1/5), ×6, 8 cm⁻¹, 1.7 km/s, 46 ps, 1.2%. The modes nearest Γ also stand for the longer waves that the mesh misses, so their shares, and those of the lowest frequencies, depend on the mesh. The four-phonon rates are sampled at random, so the lifetime and share of a mode that is scattered mostly that way can be far off.", "It would be 22% higher without four-phonon scattering, the same with one isotope of each element, and 2% lower by relaxation times, which treat every collision as resisting the flow. Tunnelling between modes gives 21% of it, or 0.22 W/(m K), which is left out of the shares of the heat above. Our own correction for the longest sound waves, which phono3py's mesh samples poorly, gives 6% of the conductivity. In grains of 100 nm, whose walls scatter every phonon, it is 0.93 W/(m K), or 86% as much. That includes 0.22 W/(m K) of tunnelling, which was calculated again with the walls' scattering added to the modes' widths. Of the heat in those grains, tunnelling aside, half is carried below 33 cm⁻¹ and nine tenths below 104, and the lowest three branches carry 83%. Tunnelling isn't calculated again for the mean values without four-phonon scattering and with one isotope of each element, but is held at 0.22 W/(m K).", "By the fitted force constants, the lowest optical mode at Γ is 76 cm⁻¹, moving the atoms mostly perpendicular to c, with 65% of its kinetic energy on Te (57% on Te2) and 35% on Se; and the lowest mode of the waves that double the cell, at q = (0, 0, 3/2), is 17 cm⁻¹, moving the atoms mostly perpendicular to c, with 77% of its kinetic energy on Te (39% on Te1 and 38% on Te2) and 23% on Se. Under 40 cm⁻¹ the fit can be off by tens of cm⁻¹, and can hide a weak instability. A mode can be low because its atoms are heavy, so these shares needn't show which atom is held most loosely.", "At 600 K its phonons are strongly damped. Heat then also shifts their frequencies, which is left out, and can change the value by a third or more.", "A separate calculation of its harmonic spectrum, by frozen waves, found no imaginary mode at its own wavevectors.", "The remaining notes are on the crystal's structure and ground state.", "The crystal lies 61 meV per atom above another structure of this formula, one from our own calculations in space group C2, whose strongest bonds, judged by their lengths, form chains."]}, "run_times": {"this_property": ["Drawing of randomly displaced supercells: 1 s on 4 vCPUs (Intel Xeon).", "r²SCAN+rVV10 single point, 76 runs: from 13 s (18 atoms, 2×2×2 k-mesh) to 32 s (27 atoms, 2×2×2 k-mesh) on 4 vCPUs (AMD EPYC), summing to 29 min.", "r²SCAN+rVV10 single point, 56 runs: from 9 s (24 atoms, 12 k-points) to 24 s (30 atoms, 3×3×3 k-mesh) on 16 vCPUs (AMD EPYC), summing to 12 min.", "r²SCAN DFPT permittivity and Born charges with their ground state (3 atoms, 256 k-points, 2,048-point k-mesh for the density and further k-points of its own for the field's response): 2.5 min on 4 vCPUs (AMD EPYC).", "phono3py and FourPhonon, phonon Boltzmann transport with three-phonon scattering and randomly sampled four-phonon processes, after a fit of force constants to given forces (3 atoms, 5,415 three-phonon q-points): 4.2 min on 16 vCPUs (AMD EPYC).", "Together these used 6.3 vCPU-hours."]}}